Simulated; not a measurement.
{"formula": "MgNi3Ga2", "space_group": "P6/mmm", "property": "relaxed structure and formation energy", "method": {"name": "r²SCAN", "program": "dft", "known_error": "On alloys and other crystals with few anions or none in our tests, it missed measured formation enthalpies by 0.05 eV per atom and volumes by 1.5% on average. Its competing phases and elements may have used any of our builds. Put on one zero, their energies agreed within 0.13 meV per atom in nine of ten, but about one magnetic run in fifty ended in another state."}, "notes": ["A learned potential took the relaxation's first steps, and DFT finished it. No distortion of lower symmetry was looked for, except any that an order of spins or orbitals brings, so the crystal may be unstable against one.", "The hull is built from a list of measured and predicted phases of these elements, in the same method. Most of those were relaxed by a learned potential and then loosely by DFT, which in a few left the potential's cell as it was.", "In our tests the cohesive energies of 22 transition metals missed by 0.4 eV per atom on average, and a compound carries its elements' errors in proportion.", "The states at the Fermi level are averaged over about 0.1 eV.", "The formation energy is relative to hcp Mg, ferromagnetic fcc Ni and α-Ga."], "values": {"formation_energy_eV_per_atom": -0.32, "energy_above_hull_meV_per_atom": 47, "cohesive_energy_eV_per_atom": 3.88, "band_gap_eV": 0.0, "states_at_fermi_level_per_eV_per_atom": 0.3, "unenhanced_sommerfeld_coefficient_mJ_per_K2_per_mol_of_atoms": 0.71, "density_g_per_cm3": 6.57, "volume_Å3_per_atom": 14.31, "magnetic_order": "none", "dimensions_of_bonding": 3, "is_polar": false, "nearest_neighbours_Å": {"Ni–Ga": 2.42, "Mg–Ni": 2.53}, "neighbours": {"Mg": "6 Ni at 2.53 Å", "Ni": "4 Ga at 2.42 Å, 2 Mg at 2.53 Å and 4 Ni at 2.53 Å", "Ga": "6 Ni at 2.42 Å and 3 Ga at 2.93 Å"}, "shortest_distances_of_other_pairs_Å": {"Mg–Ga": 3.51, "Mg–Mg": 3.86}, "lowest_mixture_of_other_formulas": [{"formula": "Ni13Ga9", "space_group": "C2/m", "share_of_atoms": 0.5, "formation_energy_eV_per_atom": -0.376, "structure_is_from": "the Materials Project"}, {"formula": "Mg4Ni5Ga3", "space_group": "Amm2", "share_of_atoms": 0.455, "formation_energy_eV_per_atom": -0.355, "structure_is_from": "our own calculations"}, {"formula": "MgNiGa", "space_group": "Cmcm", "share_of_atoms": 0.045, "formation_energy_eV_per_atom": -0.383, "structure_is_from": "our own calculations"}], "energy_above_that_mixture_meV_per_atom": 47}, "structure": {"cell": {"a": 5.07, "c": 3.858}, "sites": [["Mg", "1a", 0, 0, 0], ["Ni", "3f", 0.5, 0, 0], ["Ga", "2d", "1/3", "2/3", 0.5]], "relaxed_in": "r²SCAN", "before_relaxation": {"source": "a calculated one from the Alexandria database", "space_group": "P6/mmm", "cell": {"a": 5.136, "c": 3.904}, "sites": [["Mg", "1a", 0, 0, 0], ["Ni", "3f", 0.5, 0, 0], ["Ga", "2d", "1/3", "2/3", 0.5]]}}, "notes_on_the_results": {"notes": ["Another structure of this formula, one from Alexandria in space group P6_3/mmc, lies 40 meV per atom below the crystal. That structure has a formation energy of −0.360 eV per atom and 13.0 Å³ per atom, and is listed with 12 atoms in its primitive cell. On its own mesh of k-points, that structure's gap is zero in r²SCAN.", "No lower state came from starting with parallel spins."]}, "run_times": {"relaxation_and_ground_state": ["The learned potential PET-OMat, first guess at the structure, which DFT may not use (6 atoms): 8 s on 4 vCPUs (AMD EPYC).", "r²SCAN single point, 5 runs (6 atoms): from 9 s (441 k-points, light settings) to 16 s (1,300 k-points) on 4 vCPUs (Intel Xeon), summing to 59 s.", "r²SCAN relaxation (6 atoms, 640 k-points, 6 steps): 23 s on 4 vCPUs (Intel Xeon).", "r²SCAN relaxation (6 atoms, 1,300 k-points, 4 steps): 5 s on 16 vCPUs (AMD EPYC).", "r²SCAN single point with band energies (6 atoms, 640 k-points, bands at 213 k-points): 25 s on 4 vCPUs (Intel Xeon).", "Together these used 9.0 vCPU-minutes."]}}